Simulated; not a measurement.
{"material": "amorphous LaSmO₃ on GaN", "family": "amorphous insulators on GaN and silicon carbide", "design": {"channel": "GaN", "host": "Sm", "guest": "La", "share": 0.5, "nitrogen": 0}, "what": "one periodic stack of partly crystallised LaSmO₃ and GaN(0001), with two interfaces", "formula": "Ga120La19Sm19H18N120O66", "method": "Quenched from the melt with the learned potential PET-MAD, and partly relaxed in r²SCAN (our DFT code) with the channel's inner planes held. The barriers use this stack's line-up, HSE06 edges for the channel, and dielectric-dependent PBE0 edges for the vibrating glass. The channel is two mirrored halves, whose backs are capped with hydrogen and face each other across a gap.", "check_against_measurements": {"summary": "Barriers for holes were compared with 18 photoemission values from three groups, mostly of simple oxides on GaN. A change of insulator within one group's values was 0.63 eV off, against 1.03 eV for predicting no change, but among the metal oxides alone it was hardly better than predicting no change. Barriers for electrons failed the same check (1.6 eV off, no better than no change), and oxynitrides, the interface's own dipole and the other properties are unchecked.", "properties": {"barrier for holes": {"bar": "missed, with an error in a change of 0.63 eV, where 0.5 was allowed and predicting no change gives 1.03", "least_change_taken_as_resolved": "0.65 eV"}}, "failed": {"barrier for electrons": "an error in a change of 1.63 eV, against a bar of 0.50 and 1.60 for predicting no change"}}, "known_limit": "Against 12 measured cases on GaN and SiC, ten of this method's conduction edges were within about 0.8 eV, as often high as low. MgO's was about 3 eV too low, and that of an oxide of Al and Ti 1.5 eV too high. So a change in the barrier for electrons between insulators was no better than predicting none. Where our DFT code holds a lanthanide's 4f shell in the core, it uses pslibrary's PAW files with an added f projector. That projector was set by agreement with VASP, so a repeat in VASP isn't wholly independent.", "caveats": ["The learned potential treated Sm as Y. DFT has Sm with its 4f shell in the core, so the edges leave out any 4f levels.", "By our own rule, a cell is partly crystallised if its cations' strongest Bragg peak is over half a perfect crystal's. Glassy ones have 0.15 to 0.4 of it, and some lie between.", "The hybrid's gaps of these glasses can miss those of real films by about 2 eV either way. Silica's is 9.9 eV against a measured 8.9 (Afanas'ev and Stesmans, 2000), and MgO's barriers on GaN are 2.3 eV for holes and 0.1 for electrons, against a measured 1.2 and 2.8 (Supardan and colleagues, 2019)."], "against_photoemission": "This very pair wasn't compared. In the check's La₂O₃ on GaN, the barrier for holes is 0.97 eV below one group's measured value. This design may miss by another amount.", "quench_ps": 13.8, "partly_crystallised": true, "strongest_bragg_peak_of_the_cations": 0.663, "barriers_ev": {"electrons": 1.32, "holes": 0.814}, "r2scan_gap_at_one_k_point_ev": 2.388, "largest_force_left_ev_angstrom": 0.372, "structure_from_learned_potential": {"lattice_angstrom": [[9.567, 5.524, 0.0], [-9.567, 5.524, 0.0], [0.0, 0.0, 46.58]], "sites_fractional": [["Ga", 0.0022, 0.5008, 0.5928], ["Ga", 0.1665, 0.8346, 0.6043], ["Ga", 0.0026, 0.0031, 0.6041], ["Ga", 0.1672, 0.3358, 0.6034], ["Ga", 0.3297, 0.6618, 0.602], ["Ga", 0.3417, 0.1739, 0.6042], ["Ga", 0.5, 0.5034, 0.6031], ["Ga", 0.6664, 0.8356, 0.5935], ["Ga", 0.4977, 0.9991, 0.6034], ["Ga", 0.6706, 0.3374, 0.6038], ["Ga", 0.8383, 0.6745, 0.6039], ["Ga", 0.8317, 0.1685, 0.6009], ["N", 0.1679, 0.6705, 0.5876], ["N", 0.3327, 0.0013, 0.5895], ["N", 0.1703, 0.1697, 0.5898], ["N", 0.3338, 0.4992, 0.588], ["N", 0.4966, 0.8315, 0.5881], ["N", 0.5064, 0.3404, 0.589], ["N", 0.6686, 0.6682, 0.5886], ["N", 0.8355, 0.0022, 0.5879], ["N", 0.6633, 0.1677, 0.5887], ["N", 0.8355, 0.5049, 0.5886], ["N", 0.003, 0.8376, 0.589], ["N", 0.0005, 0.3329, 0.587], ["Ga", 0.1689, 0.6699, 0.5454], ["Ga", 0.3329, 0.0007, 0.5475], ["Ga", 0.1679, 0.167, 0.5476], ["Ga", 0.3334, 0.4993, 0.5466], ["Ga", 0.4976, 0.8336, 0.5456], ["Ga", 0.5002, 0.3335, 0.5472], ["Ga", 0.6666, 0.6644, 0.546], ["Ga", 0.8363, 0.002, 0.5456], ["Ga", 0.6654, 0.1668, 0.5469], ["Ga", 0.8309, 0.5002, 0.5459], ["Ga", 0.001, 0.8342, 0.5473], ["Ga", 0.0008, 0.3314, 0.5452], ["N", 0.0, 0.5, 0.5329], ["N", 0.1667, 0.8333, 0.5329], ["N", 0.0, 0.0, 0.5329], ["N", 0.1667, 0.3333, 0.5329], ["N", 0.3333, 0.6667, 0.5329], ["N", 0.3333, 0.1667, 0.5329], ["N", 0.5, 0.5, 0.5329], ["N", 0.6667, 0.8333, 0.5329], ["N", 0.5, 0.0, 0.5329], ["N", 0.6667, 0.3333, 0.5329], ["N", 0.8333, 0.6667, 0.5329], ["N", 0.8333, 0.1667, 0.5329], ["Ga", 0.0, 0.5, 0.4908], ["Ga", 0.1667, 0.8333, 0.4908], ["Ga", 0.0, 0.0, 0.4908], ["Ga", 0.1667, 0.3333, 0.4908], ["Ga", 0.3333, 0.6667, 0.4908], ["Ga", 0.3333, 0.1667, 0.4908], ["Ga", 0.5, 0.5, 0.4908], ["Ga", 0.6667, 0.8333, 0.4908], ["Ga", 0.5, 0.0, 0.4908], ["Ga", 0.6667, 0.3333, 0.4908], ["Ga", 0.8333, 0.6667, 0.4908], ["Ga", 0.8333, 0.1667, 0.4908], ["N", 0.1667, 0.6667, 0.4771], ["N", 0.3333, 1.0, 0.4771], ["N", 0.1667, 0.1667, 0.4771], ["N", 0.3333, 0.5, 0.4771], ["N", 0.5, 0.8333, 0.4771], ["N", 0.5, 0.3333, 0.4771], ["N", 0.6667, 0.6667, 0.4771], ["N", 0.8333, 1.0, 0.4771], ["N", 0.6667, 0.1667, 0.4771], ["N", 0.8333, 0.5, 0.4771], ["N", 0.0, 0.8333, 0.4771], ["N", 1.0, 0.3333, 0.4771], ["Ga", 0.1667, 0.6667, 0.4351], ["Ga", 0.3333, 1.0, 0.4351], ["Ga", 0.1667, 0.1667, 0.4351], ["Ga", 0.3333, 0.5, 0.4351], ["Ga", 0.5, 0.8333, 0.4351], ["Ga", 0.5, 0.3333, 0.4351], ["Ga", 0.6667, 0.6667, 0.4351], ["Ga", 0.8333, 1.0, 0.4351], ["Ga", 0.6667, 0.1667, 0.4351], ["Ga", 0.8333, 0.5, 0.4351], ["Ga", 0.0, 0.8333, 0.4351], ["Ga", 1.0, 0.3333, 0.4351], ["N", 0.0, 0.5, 0.4213], ["N", 0.1667, 0.8333, 0.4213], ["N", 0.0, 0.0, 0.4213], ["N", 0.1667, 0.3333, 0.4213], ["N", 0.3333, 0.6667, 0.4213], ["N", 0.3333, 0.1667, 0.4213], ["N", 0.5, 0.5, 0.4213], ["N", 0.6667, 0.8333, 0.4213], ["N", 0.5, 0.0, 0.4213], ["N", 0.6667, 0.3333, 0.4213], ["N", 0.8333, 0.6667, 0.4213], ["N", 0.8333, 0.1667, 0.4213], ["Ga", 0.0, 0.5, 0.3793], ["Ga", 0.1667, 0.8333, 0.3793], ["Ga", 0.0, 0.0, 0.3793], ["Ga", 0.1667, 0.3333, 0.3793], ["Ga", 0.3333, 0.6667, 0.3793], ["Ga", 0.3333, 0.1667, 0.3793], ["Ga", 0.5, 0.5, 0.3793], ["Ga", 0.6667, 0.8333, 0.3793], ["Ga", 0.5, 0.0, 0.3793], ["Ga", 0.6667, 0.3333, 0.3793], ["Ga", 0.8333, 0.6667, 0.3793], ["Ga", 0.8333, 0.1667, 0.3793], ["N", 0.1667, 0.6667, 0.3656], ["N", 0.3333, 1.0, 0.3656], ["N", 0.1667, 0.1667, 0.3656], ["N", 0.3333, 0.5, 0.3656], ["N", 0.5, 0.8333, 0.3656], ["N", 0.5, 0.3333, 0.3656], ["N", 0.6667, 0.6667, 0.3656], ["N", 0.8333, 1.0, 0.3656], ["N", 0.6667, 0.1667, 0.3656], ["N", 0.8333, 0.5, 0.3656], ["N", 0.0, 0.8333, 0.3656], ["N", 1.0, 0.3333, 0.3656], ["H", 0.3333, 1.0, 0.3437], ["H", 0.1667, 0.1667, 0.3437], ["H", 0.3333, 0.5, 0.3437], ["H", 0.5, 0.8333, 0.3437], ["H", 0.6667, 0.6667, 0.3437], ["H", 0.6667, 0.1667, 0.3437], ["H", 0.8333, 0.5, 0.3437], ["H", 0.0, 0.8333, 0.3437], ["H", 1.0, 0.3333, 0.3437], ["Ga", 0.9978, 0.4979, 0.0004], ["Ga", 0.1657, 0.8327, 0.0], ["Ga", 0.0001, 0.9941, 0.0013], ["Ga", 0.1667, 0.3264, 0.9997], ["Ga", 0.3269, 0.6605, 0.998], ["Ga", 0.3355, 0.1682, 0.0002], ["Ga", 0.5013, 0.5058, 0.9998], ["Ga", 0.6658, 0.8355, 0.998], ["Ga", 0.4967, 0.0003, 0.9973], ["Ga", 0.6644, 0.3334, 0.0088], ["Ga", 0.8323, 0.6683, 0.001], ["Ga", 0.834, 0.1642, 0.9986], ["N", 0.1645, 0.6646, 0.0136], ["N", 0.3337, 0.0001, 0.0134], ["N", 0.1679, 0.1635, 0.0142], ["N", 0.3307, 0.4974, 0.0133], ["N", 0.4954, 0.8322, 0.0117], ["N", 0.4995, 0.3376, 0.0147], ["N", 0.6671, 0.6706, 0.0139], ["N", 0.8322, 0.9988, 0.0135], ["N", 0.6649, 0.1646, 0.013], ["N", 0.8327, 0.5, 0.0145], ["N", 0.9997, 0.8283, 0.0152], ["N", 0.9998, 0.3311, 0.013], ["Ga", 0.1673, 0.667, 0.0555], ["Ga", 0.3336, 0.9998, 0.0553], ["Ga", 0.1668, 0.1664, 0.0559], ["Ga", 0.3326, 0.5, 0.0553], ["Ga", 0.4993, 0.8328, 0.0545], ["Ga", 0.4977, 0.3341, 0.0569], ["Ga", 0.6667, 0.6678, 0.0556], ["Ga", 0.8329, 0.9992, 0.0553], ["Ga", 0.6664, 0.1635, 0.0562], ["Ga", 0.8357, 0.5024, 0.057], ["Ga", 0.0006, 0.833, 0.0563], ["Ga", 0.0002, 0.3327, 0.0552], ["N", 0.0, 0.5, 0.0695], ["N", 0.1667, 0.8333, 0.0695], ["N", 0.0, 0.0, 0.0695], ["N", 0.1667, 0.3333, 0.0695], ["N", 0.3333, 0.6667, 0.0695], ["N", 0.3333, 0.1667, 0.0695], ["N", 0.5, 0.5, 0.0695], ["N", 0.6667, 0.8333, 0.0695], ["N", 0.5, 0.0, 0.0695], ["N", 0.6667, 0.3333, 0.0695], ["N", 0.8333, 0.6667, 0.0695], ["N", 0.8333, 0.1667, 0.0695], ["Ga", 0.0, 0.5, 0.1115], ["Ga", 0.1667, 0.8333, 0.1115], ["Ga", 0.0, 0.0, 0.1115], ["Ga", 0.1667, 0.3333, 0.1115], ["Ga", 0.3333, 0.6667, 0.1115], ["Ga", 0.3333, 0.1667, 0.1115], ["Ga", 0.5, 0.5, 0.1115], ["Ga", 0.6667, 0.8333, 0.1115], ["Ga", 0.5, 0.0, 0.1115], ["Ga", 0.6667, 0.3333, 0.1115], ["Ga", 0.8333, 0.6667, 0.1115], ["Ga", 0.8333, 0.1667, 0.1115], ["N", 0.1667, 0.6667, 0.1253], ["N", 0.3333, 1.0, 0.1253], ["N", 0.1667, 0.1667, 0.1253], ["N", 0.3333, 0.5, 0.1253], ["N", 0.5, 0.8333, 0.1253], ["N", 0.5, 0.3333, 0.1253], ["N", 0.6667, 0.6667, 0.1253], ["N", 0.8333, 1.0, 0.1253], ["N", 0.6667, 0.1667, 0.1253], ["N", 0.8333, 0.5, 0.1253], ["N", 0.0, 0.8333, 0.1253], ["N", 1.0, 0.3333, 0.1253], ["Ga", 0.1667, 0.6667, 0.1673], ["Ga", 0.3333, 1.0, 0.1673], ["Ga", 0.1667, 0.1667, 0.1673], ["Ga", 0.3333, 0.5, 0.1673], ["Ga", 0.5, 0.8333, 0.1673], ["Ga", 0.5, 0.3333, 0.1673], ["Ga", 0.6667, 0.6667, 0.1673], ["Ga", 0.8333, 1.0, 0.1673], ["Ga", 0.6667, 0.1667, 0.1673], ["Ga", 0.8333, 0.5, 0.1673], ["Ga", 0.0, 0.8333, 0.1673], ["Ga", 1.0, 0.3333, 0.1673], ["N", 0.0, 0.5, 0.181], ["N", 0.1667, 0.8333, 0.181], ["N", 0.0, 0.0, 0.181], ["N", 0.1667, 0.3333, 0.181], ["N", 0.3333, 0.6667, 0.181], ["N", 0.3333, 0.1667, 0.181], ["N", 0.5, 0.5, 0.181], ["N", 0.6667, 0.8333, 0.181], ["N", 0.5, 0.0, 0.181], ["N", 0.6667, 0.3333, 0.181], ["N", 0.8333, 0.6667, 0.181], ["N", 0.8333, 0.1667, 0.181], ["Ga", 0.0, 0.5, 0.223], ["Ga", 0.1667, 0.8333, 0.223], ["Ga", 0.0, 0.0, 0.223], ["Ga", 0.1667, 0.3333, 0.223], ["Ga", 0.3333, 0.6667, 0.223], ["Ga", 0.3333, 0.1667, 0.223], ["Ga", 0.5, 0.5, 0.223], ["Ga", 0.6667, 0.8333, 0.223], ["Ga", 0.5, 0.0, 0.223], ["Ga", 0.6667, 0.3333, 0.223], ["Ga", 0.8333, 0.6667, 0.223], ["Ga", 0.8333, 0.1667, 0.223], ["N", 0.1667, 0.6667, 0.2368], ["N", 0.3333, 1.0, 0.2368], ["N", 0.1667, 0.1667, 0.2368], ["N", 0.3333, 0.5, 0.2368], ["N", 0.5, 0.8333, 0.2368], ["N", 0.5, 0.3333, 0.2368], ["N", 0.6667, 0.6667, 0.2368], ["N", 0.8333, 1.0, 0.2368], ["N", 0.6667, 0.1667, 0.2368], ["N", 0.8333, 0.5, 0.2368], ["N", 0.0, 0.8333, 0.2368], ["N", 1.0, 0.3333, 0.2368], ["H", 0.3333, 1.0, 0.2587], ["H", 0.1667, 0.1667, 0.2587], ["H", 0.3333, 0.5, 0.2587], ["H", 0.5, 0.8333, 0.2587], ["H", 0.6667, 0.6667, 0.2587], ["H", 0.6667, 0.1667, 0.2587], ["H", 0.8333, 0.5, 0.2587], ["H", 0.0, 0.8333, 0.2587], ["H", 1.0, 0.3333, 0.2587], ["O", 0.4293, 0.2899, 0.7588], ["La", 0.6999, 0.4817, 0.865], ["La", 0.6979, 0.2071, 0.9277], ["O", 0.1654, 0.3065, 0.9597], ["Sm", 0.9584, 0.8778, 0.7442], ["O", 0.7591, 0.0343, 0.6938], ["O", 0.1854, 0.9411, 0.7523], ["O", 0.5479, 0.6462, 0.7857], ["O", 0.7256, 0.8165, 0.7308], ["Sm", 0.6861, 0.6807, 0.9333], ["O", 0.9962, 0.1516, 0.8551], ["O", 0.8492, 0.8706, 0.9024], ["O", 0.6982, 0.359, 0.643], ["O", 0.0155, 0.1633, 0.7455], ["Sm", 0.3009, 0.0128, 0.9327], ["Sm", 0.4681, 0.8206, 0.9342], ["O", 0.1736, 0.5127, 0.8427], ["La", 0.1936, 0.0165, 0.6716], ["O", 0.2286, 0.2534, 0.6898], ["O", 0.9077, 0.3506, 0.6926], ["O", 0.9962, 0.0074, 0.6432], ["La", 0.4407, 0.4108, 0.8026], ["O", 0.043, 0.5889, 0.7588], ["La", 0.739, 0.0238, 0.7422], ["Sm", 0.2647, 0.3008, 0.7338], ["O", 0.47, 0.1619, 0.8987], ["O", 0.6536, 0.8325, 0.9584], ["O", 0.9482, 0.9266, 0.7905], ["O", 0.8331, 0.1715, 0.6392], ["La", 0.1885, 0.9532, 0.8054], ["O", 0.339, 0.9557, 0.7019], ["Sm", 0.6868, 0.8713, 0.8746], ["O", 0.4357, 0.4339, 0.8531], ["O", 0.8201, 0.3569, 0.8464], ["O", 0.7611, 0.5597, 0.6942], ["Sm", 0.7113, 0.2392, 0.805], ["La", 0.6635, 0.1538, 0.6706], ["O", 0.2228, 0.4143, 0.8974], ["O", 0.7307, 0.0414, 0.7959], ["O", 0.6206, 0.4793, 0.9088], ["O", 0.0045, 0.9721, 0.9631], ["La", 0.9658, 0.0812, 0.9313], ["La", 0.232, 0.1997, 0.865], ["O", 0.2572, 0.7852, 0.793], ["La", 0.3931, 0.3507, 0.9286], ["O", 0.7537, 0.7328, 0.8497], ["La", 0.679, 0.4609, 0.7386], ["Sm", 0.3666, 0.5806, 0.868], ["O", 0.3039, 0.641, 0.958], ["O", 0.4942, 0.0655, 0.8207], ["O", 0.4996, 0.52, 0.6428], ["Sm", 0.1281, 0.4482, 0.9373], ["Sm", 0.5437, 0.3815, 0.6701], ["O", 0.1437, 0.657, 0.699], ["La", 0.9864, 0.1475, 0.8022], ["La", 0.4905, 0.8525, 0.8023], ["O", 0.8311, 0.6582, 0.9614], ["Sm", 0.9942, 0.3436, 0.8668], ["O", 0.8269, 0.1606, 0.9593], ["La", 0.0515, 0.574, 0.8088], ["La", 0.9887, 0.1818, 0.6732], ["O", 0.168, 0.8331, 0.9603], ["La", 0.946, 0.5651, 0.6698], ["Sm", 0.2248, 0.7662, 0.7409], ["O", 0.3193, 0.8509, 0.9056], ["O", 0.5111, 0.519, 0.9608], ["O", 0.3781, 0.1922, 0.9618], ["O", 0.4833, 0.4809, 0.7109], ["O", 0.8398, 0.6807, 0.6425], ["O", 0.9805, 0.898, 0.6976], ["O", 0.3001, 0.6387, 0.64], ["O", 0.8357, 0.6658, 0.7597], ["Sm", 0.3388, 0.8032, 0.6705], ["O", 0.2567, 0.4882, 0.7417], ["O", 0.1647, 0.8189, 0.6436], ["Sm", 0.3301, 0.4997, 0.6697], ["O", 0.4483, 0.7066, 0.6917], ["O", 0.4992, 0.0131, 0.957], ["O", 0.5322, 0.7044, 0.9023], ["O", 0.2062, 0.9762, 0.856], ["Sm", 0.9751, 0.8225, 0.8686], ["Sm", 0.782, 0.7044, 0.8025], ["O", 0.9306, 0.3246, 0.9101], ["O", 0.4848, 0.8073, 0.8509], ["O", 0.9276, 0.6419, 0.8919], ["O", 0.6901, 0.2363, 0.7558], ["O", 0.4961, 0.9743, 0.642], ["O", 0.1517, 0.3497, 0.6418], ["O", 0.3761, 0.1935, 0.6431], ["O", 0.666, 0.4539, 0.8087], ["O", 0.5592, 0.2521, 0.7033], ["La", 0.0023, 0.3926, 0.7394], ["O", 0.9837, 0.4971, 0.9606], ["Sm", 0.9961, 0.6695, 0.9375], ["Sm", 0.436, 0.9909, 0.87], ["Sm", 0.4895, 0.6639, 0.7352], ["O", 0.4779, 0.869, 0.7487], ["O", 0.1825, 0.1097, 0.9109], ["O", 0.9456, 0.3355, 0.7916], ["La", 0.4506, 0.1008, 0.7403], ["La", 0.768, 0.7827, 0.6786], ["O", 0.2221, 0.1926, 0.8123], ["O", 0.6355, 0.0174, 0.8976], ["O", 0.9852, 0.7357, 0.8245]]}, "structure_after_r2scan": {"lattice_angstrom": [[9.567, 5.524, 0.0], [-9.567, 5.524, 0.0], [0.0, 0.0, 46.58]], "sites_fractional": [["Ga", 0.0022, 0.5005, 0.5935], ["Ga", 0.1649, 0.8324, 0.6041], ["Ga", 0.0015, 0.0019, 0.6033], ["Ga", 0.1651, 0.3331, 0.6034], ["Ga", 0.3279, 0.6593, 0.6021], ["Ga", 0.3395, 0.1718, 0.6044], ["Ga", 0.4976, 0.5023, 0.6037], ["Ga", 0.6659, 0.8349, 0.5944], ["Ga", 0.4971, 0.9988, 0.6031], ["Ga", 0.6704, 0.3366, 0.604], ["Ga", 0.836, 0.6738, 0.6049], ["Ga", 0.8309, 0.1677, 0.6009], ["N", 0.1675, 0.6696, 0.5873], ["N", 0.3315, 0.0, 0.5894], ["N", 0.1697, 0.1685, 0.5893], ["N", 0.3319, 0.497, 0.5879], ["N", 0.4957, 0.8301, 0.5883], ["N", 0.5055, 0.3395, 0.5895], ["N", 0.6666, 0.6669, 0.5888], ["N", 0.8342, 0.0014, 0.5876], ["N", 0.6628, 0.1674, 0.5885], ["N", 0.8352, 0.5048, 0.589], ["N", 0.0008, 0.8351, 0.5889], ["N", 0.9993, 0.3323, 0.587], ["Ga", 0.1687, 0.6697, 0.5456], ["Ga", 0.3326, 0.0005, 0.5476], ["Ga", 0.168, 0.167, 0.5476], ["Ga", 0.3332, 0.4989, 0.5468], ["Ga", 0.4976, 0.8333, 0.546], ["Ga", 0.5001, 0.3336, 0.5476], ["Ga", 0.6664, 0.6643, 0.5464], ["Ga", 0.8358, 0.0016, 0.5457], ["Ga", 0.6653, 0.1669, 0.547], ["Ga", 0.8311, 0.5005, 0.5464], ["Ga", 0.0005, 0.8337, 0.5474], ["Ga", 0.0007, 0.3317, 0.5454], ["N", 0.0, 0.5, 0.5329], ["N", 0.1667, 0.8333, 0.5329], ["N", 0.0, 0.0, 0.5329], ["N", 0.1667, 0.3333, 0.5329], ["N", 0.3333, 0.6667, 0.5329], ["N", 0.3333, 0.1667, 0.5329], ["N", 0.5, 0.5, 0.5329], ["N", 0.6667, 0.8333, 0.5329], ["N", 0.5, 0.0, 0.5329], ["N", 0.6667, 0.3333, 0.5329], ["N", 0.8333, 0.6667, 0.5329], ["N", 0.8333, 0.1667, 0.5329], ["Ga", 0.0, 0.5, 0.4908], ["Ga", 0.1667, 0.8333, 0.4908], ["Ga", 0.0, 0.0, 0.4908], ["Ga", 0.1667, 0.3333, 0.4908], ["Ga", 0.3333, 0.6667, 0.4908], ["Ga", 0.3333, 0.1667, 0.4908], ["Ga", 0.5, 0.5, 0.4908], ["Ga", 0.6667, 0.8333, 0.4908], ["Ga", 0.5, 0.0, 0.4908], ["Ga", 0.6667, 0.3333, 0.4908], ["Ga", 0.8333, 0.6667, 0.4908], ["Ga", 0.8333, 0.1667, 0.4908], ["N", 0.1667, 0.6667, 0.4771], ["N", 0.3333, 1.0, 0.4771], ["N", 0.1667, 0.1667, 0.4771], ["N", 0.3333, 0.5, 0.4771], ["N", 0.5, 0.8333, 0.4771], ["N", 0.5, 0.3333, 0.4771], ["N", 0.6667, 0.6667, 0.4771], ["N", 0.8333, 1.0, 0.4771], ["N", 0.6667, 0.1667, 0.4771], ["N", 0.8333, 0.5, 0.4771], ["N", 0.0, 0.8333, 0.4771], ["N", 1.0, 0.3333, 0.4771], ["Ga", 0.1667, 0.6667, 0.4351], ["Ga", 0.3333, 1.0, 0.4351], ["Ga", 0.1667, 0.1667, 0.4351], ["Ga", 0.3333, 0.5, 0.4351], ["Ga", 0.5, 0.8333, 0.4351], ["Ga", 0.5, 0.3333, 0.4351], ["Ga", 0.6667, 0.6667, 0.4351], ["Ga", 0.8333, 1.0, 0.4351], ["Ga", 0.6667, 0.1667, 0.4351], ["Ga", 0.8333, 0.5, 0.4351], ["Ga", 0.0, 0.8333, 0.4351], ["Ga", 1.0, 0.3333, 0.4351], ["N", 0.0, 0.5, 0.4213], ["N", 0.1667, 0.8333, 0.4213], ["N", 0.0, 0.0, 0.4213], ["N", 0.1667, 0.3333, 0.4213], ["N", 0.3333, 0.6667, 0.4213], ["N", 0.3333, 0.1667, 0.4213], ["N", 0.5, 0.5, 0.4213], ["N", 0.6667, 0.8333, 0.4213], ["N", 0.5, 0.0, 0.4213], ["N", 0.6667, 0.3333, 0.4213], ["N", 0.8333, 0.6667, 0.4213], ["N", 0.8333, 0.1667, 0.4213], ["Ga", 0.0, 0.5, 0.3793], ["Ga", 0.1667, 0.8333, 0.3793], ["Ga", 0.0, 0.0, 0.3793], ["Ga", 0.1667, 0.3333, 0.3793], ["Ga", 0.3333, 0.6667, 0.3793], ["Ga", 0.3333, 0.1667, 0.3793], ["Ga", 0.5, 0.5, 0.3793], ["Ga", 0.6667, 0.8333, 0.3793], ["Ga", 0.5, 0.0, 0.3793], ["Ga", 0.6667, 0.3333, 0.3793], ["Ga", 0.8333, 0.6667, 0.3793], ["Ga", 0.8333, 0.1667, 0.3793], ["N", 0.1667, 0.6667, 0.3656], ["N", 0.3333, 1.0, 0.3656], ["N", 0.1667, 0.1667, 0.3656], ["N", 0.3333, 0.5, 0.3656], ["N", 0.5, 0.8333, 0.3656], ["N", 0.5, 0.3333, 0.3656], ["N", 0.6667, 0.6667, 0.3656], ["N", 0.8333, 1.0, 0.3656], ["N", 0.6667, 0.1667, 0.3656], ["N", 0.8333, 0.5, 0.3656], ["N", 0.0, 0.8333, 0.3656], ["N", 1.0, 0.3333, 0.3656], ["H", 0.3333, 1.0, 0.3437], ["H", 0.1667, 0.1667, 0.3437], ["H", 0.3333, 0.5, 0.3437], ["H", 0.5, 0.8333, 0.3437], ["H", 0.6667, 0.6667, 0.3437], ["H", 0.6667, 0.1667, 0.3437], ["H", 0.8333, 0.5, 0.3437], ["H", 0.0, 0.8333, 0.3437], ["H", 1.0, 0.3333, 0.3437], ["Ga", 0.0017, 0.4987, 0.0022], ["Ga", 0.164, 0.8272, 0.0006], ["Ga", 0.0092, 0.9972, 0.0013], ["Ga", 0.1682, 0.3266, 0.0001], ["Ga", 0.3305, 0.6624, 0.9994], ["Ga", 0.3372, 0.17, 0.0001], ["Ga", 0.5044, 0.5068, 0.9995], ["Ga", 0.6716, 0.8373, 0.9973], ["Ga", 0.4988, 0.0034, 0.9976], ["Ga", 0.6681, 0.3359, 0.0086], ["Ga", 0.8355, 0.6688, 0.9998], ["Ga", 0.8365, 0.1707, 0.9976], ["N", 0.1686, 0.6645, 0.0151], ["N", 0.333, 0.9998, 0.0132], ["N", 0.1721, 0.1662, 0.015], ["N", 0.3338, 0.4976, 0.0135], ["N", 0.501, 0.8352, 0.0116], ["N", 0.5022, 0.3382, 0.0146], ["N", 0.6704, 0.6719, 0.0136], ["N", 0.8391, 0.0037, 0.0122], ["N", 0.6677, 0.1667, 0.0135], ["N", 0.8352, 0.5021, 0.0151], ["N", 0.0003, 0.8287, 0.0153], ["N", 0.0022, 0.3304, 0.014], ["Ga", 0.1678, 0.667, 0.0561], ["Ga", 0.3333, 0.9998, 0.0551], ["Ga", 0.1672, 0.1668, 0.0561], ["Ga", 0.3329, 0.4998, 0.0552], ["Ga", 0.5002, 0.8332, 0.0543], ["Ga", 0.4979, 0.3342, 0.0566], ["Ga", 0.6674, 0.6682, 0.0551], ["Ga", 0.8339, 0.0002, 0.0545], ["Ga", 0.6669, 0.164, 0.0561], ["Ga", 0.8356, 0.5029, 0.0569], ["Ga", 0.0002, 0.8328, 0.0562], ["Ga", 0.0003, 0.332, 0.0555], ["N", 0.0, 0.5, 0.0695], ["N", 0.1667, 0.8333, 0.0695], ["N", 0.0, 0.0, 0.0695], ["N", 0.1667, 0.3333, 0.0695], ["N", 0.3333, 0.6667, 0.0695], ["N", 0.3333, 0.1667, 0.0695], ["N", 0.5, 0.5, 0.0695], ["N", 0.6667, 0.8333, 0.0695], ["N", 0.5, 0.0, 0.0695], ["N", 0.6667, 0.3333, 0.0695], ["N", 0.8333, 0.6667, 0.0695], ["N", 0.8333, 0.1667, 0.0695], ["Ga", 0.0, 0.5, 0.1115], ["Ga", 0.1667, 0.8333, 0.1115], ["Ga", 0.0, 0.0, 0.1115], ["Ga", 0.1667, 0.3333, 0.1115], ["Ga", 0.3333, 0.6667, 0.1115], ["Ga", 0.3333, 0.1667, 0.1115], ["Ga", 0.5, 0.5, 0.1115], ["Ga", 0.6667, 0.8333, 0.1115], ["Ga", 0.5, 0.0, 0.1115], ["Ga", 0.6667, 0.3333, 0.1115], ["Ga", 0.8333, 0.6667, 0.1115], ["Ga", 0.8333, 0.1667, 0.1115], ["N", 0.1667, 0.6667, 0.1253], ["N", 0.3333, 1.0, 0.1253], ["N", 0.1667, 0.1667, 0.1253], ["N", 0.3333, 0.5, 0.1253], ["N", 0.5, 0.8333, 0.1253], ["N", 0.5, 0.3333, 0.1253], ["N", 0.6667, 0.6667, 0.1253], ["N", 0.8333, 1.0, 0.1253], ["N", 0.6667, 0.1667, 0.1253], ["N", 0.8333, 0.5, 0.1253], ["N", 0.0, 0.8333, 0.1253], ["N", 1.0, 0.3333, 0.1253], ["Ga", 0.1667, 0.6667, 0.1673], ["Ga", 0.3333, 1.0, 0.1673], ["Ga", 0.1667, 0.1667, 0.1673], ["Ga", 0.3333, 0.5, 0.1673], ["Ga", 0.5, 0.8333, 0.1673], ["Ga", 0.5, 0.3333, 0.1673], ["Ga", 0.6667, 0.6667, 0.1673], ["Ga", 0.8333, 1.0, 0.1673], ["Ga", 0.6667, 0.1667, 0.1673], ["Ga", 0.8333, 0.5, 0.1673], ["Ga", 0.0, 0.8333, 0.1673], ["Ga", 1.0, 0.3333, 0.1673], ["N", 0.0, 0.5, 0.181], ["N", 0.1667, 0.8333, 0.181], ["N", 0.0, 0.0, 0.181], ["N", 0.1667, 0.3333, 0.181], ["N", 0.3333, 0.6667, 0.181], ["N", 0.3333, 0.1667, 0.181], ["N", 0.5, 0.5, 0.181], ["N", 0.6667, 0.8333, 0.181], ["N", 0.5, 0.0, 0.181], ["N", 0.6667, 0.3333, 0.181], ["N", 0.8333, 0.6667, 0.181], ["N", 0.8333, 0.1667, 0.181], ["Ga", 0.0, 0.5, 0.223], ["Ga", 0.1667, 0.8333, 0.223], ["Ga", 0.0, 0.0, 0.223], ["Ga", 0.1667, 0.3333, 0.223], ["Ga", 0.3333, 0.6667, 0.223], ["Ga", 0.3333, 0.1667, 0.223], ["Ga", 0.5, 0.5, 0.223], ["Ga", 0.6667, 0.8333, 0.223], ["Ga", 0.5, 0.0, 0.223], ["Ga", 0.6667, 0.3333, 0.223], ["Ga", 0.8333, 0.6667, 0.223], ["Ga", 0.8333, 0.1667, 0.223], ["N", 0.1667, 0.6667, 0.2368], ["N", 0.3333, 1.0, 0.2368], ["N", 0.1667, 0.1667, 0.2368], ["N", 0.3333, 0.5, 0.2368], ["N", 0.5, 0.8333, 0.2368], ["N", 0.5, 0.3333, 0.2368], ["N", 0.6667, 0.6667, 0.2368], ["N", 0.8333, 1.0, 0.2368], ["N", 0.6667, 0.1667, 0.2368], ["N", 0.8333, 0.5, 0.2368], ["N", 0.0, 0.8333, 0.2368], ["N", 1.0, 0.3333, 0.2368], ["H", 0.3333, 1.0, 0.2587], ["H", 0.1667, 0.1667, 0.2587], ["H", 0.3333, 0.5, 0.2587], ["H", 0.5, 0.8333, 0.2587], ["H", 0.6667, 0.6667, 0.2587], ["H", 0.6667, 0.1667, 0.2587], ["H", 0.8333, 0.5, 0.2587], ["H", 0.0, 0.8333, 0.2587], ["H", 1.0, 0.3333, 0.2587], ["O", 0.4313, 0.2813, 0.7609], ["La", 0.7109, 0.491, 0.8645], ["La", 0.6761, 0.2217, 0.9281], ["O", 0.1611, 0.2992, 0.9605], ["Sm", 0.9497, 0.8875, 0.745], ["O", 0.7459, 0.0117, 0.6923], ["O", 0.1818, 0.9529, 0.7524], ["O", 0.5174, 0.6319, 0.7889], ["O", 0.71, 0.8103, 0.7324], ["Sm", 0.6958, 0.6777, 0.9287], ["O", 0.9294, 0.1118, 0.8562], ["O", 0.8096, 0.8869, 0.9028], ["O", 0.6992, 0.3554, 0.6432], ["O", 0.988, 0.1339, 0.747], ["Sm", 0.2438, 0.9981, 0.9355], ["Sm", 0.472, 0.8277, 0.9343], ["O", 0.1597, 0.512, 0.8431], ["La", 0.1821, 0.0052, 0.6712], ["O", 0.2159, 0.2379, 0.6903], ["O", 0.894, 0.3335, 0.6931], ["O", 0.9928, 0.0028, 0.642], ["La", 0.4331, 0.3967, 0.8042], ["O", 0.0037, 0.5685, 0.7566], ["La", 0.7221, 0.017, 0.7421], ["Sm", 0.2518, 0.2756, 0.7356], ["O", 0.403, 0.1508, 0.8979], ["O", 0.6796, 0.8455, 0.9578], ["O", 0.9516, 0.9224, 0.7947], ["O", 0.8299, 0.1675, 0.6389], ["La", 0.1923, 0.9588, 0.805], ["O", 0.3158, 0.9421, 0.7028], ["Sm", 0.6993, 0.9234, 0.8677], ["O", 0.445, 0.4229, 0.8552], ["O", 0.8053, 0.3531, 0.8472], ["O", 0.7558, 0.5502, 0.6958], ["Sm", 0.6919, 0.2299, 0.8053], ["La", 0.665, 0.1523, 0.6711], ["O", 0.2073, 0.3857, 0.8951], ["O", 0.7099, 0.0206, 0.7984], ["O", 0.6318, 0.4303, 0.9123], ["O", 0.0462, 0.9903, 0.9633], ["La", 0.9345, 0.0599, 0.9354], ["La", 0.2372, 0.1918, 0.8679], ["O", 0.2281, 0.7662, 0.792], ["La", 0.4044, 0.3576, 0.9277], ["O", 0.726, 0.7442, 0.8505], ["La", 0.6865, 0.4516, 0.7412], ["Sm", 0.3701, 0.5778, 0.8666], ["O", 0.3135, 0.6432, 0.96], ["O", 0.4574, 0.0521, 0.8129], ["O", 0.4901, 0.5176, 0.643], ["Sm", 0.1406, 0.4545, 0.9376], ["Sm", 0.5369, 0.3764, 0.6713], ["O", 0.1409, 0.6355, 0.6975], ["La", 0.9698, 0.1369, 0.8047], ["La", 0.4657, 0.8379, 0.802], ["O", 0.8386, 0.6572, 0.9608], ["Sm", 0.9856, 0.3411, 0.8681], ["O", 0.822, 0.1749, 0.9583], ["La", 0.0266, 0.5633, 0.8094], ["La", 0.9781, 0.1633, 0.673], ["O", 0.155, 0.804, 0.962], ["La", 0.9348, 0.5559, 0.6704], ["Sm", 0.2012, 0.7552, 0.7405], ["O", 0.2858, 0.8312, 0.9085], ["O", 0.5188, 0.5184, 0.9607], ["O", 0.371, 0.1947, 0.9614], ["O", 0.4704, 0.4648, 0.7122], ["O", 0.8264, 0.6738, 0.6434], ["O", 0.9672, 0.8994, 0.6969], ["O", 0.2889, 0.6286, 0.6396], ["O", 0.8166, 0.6656, 0.7597], ["Sm", 0.3431, 0.8005, 0.6709], ["O", 0.2362, 0.4643, 0.7416], ["O", 0.1587, 0.8121, 0.6432], ["Sm", 0.3122, 0.4861, 0.6718], ["O", 0.4638, 0.7046, 0.6908], ["O", 0.5039, 0.0256, 0.9581], ["O", 0.5013, 0.6717, 0.9055], ["O", 0.1957, 0.9662, 0.8542], ["Sm", 0.9579, 0.8527, 0.87], ["Sm", 0.7652, 0.7024, 0.804], ["O", 0.9373, 0.403, 0.9094], ["O", 0.4662, 0.8136, 0.8519], ["O", 0.878, 0.669, 0.8966], ["O", 0.6909, 0.2266, 0.7551], ["O", 0.4975, 0.9755, 0.6415], ["O", 0.1418, 0.3358, 0.6414], ["O", 0.3674, 0.1854, 0.6431], ["O", 0.6614, 0.4438, 0.8068], ["O", 0.5507, 0.2363, 0.704], ["La", 0.987, 0.3754, 0.7403], ["O", 0.9843, 0.4817, 0.9639], ["Sm", 0.9917, 0.6382, 0.9337], ["Sm", 0.394, 0.969, 0.8719], ["Sm", 0.4758, 0.6479, 0.7375], ["O", 0.4589, 0.8574, 0.7488], ["O", 0.1043, 0.0402, 0.9046], ["O", 0.9341, 0.324, 0.7929], ["La", 0.4422, 0.0896, 0.7412], ["La", 0.7425, 0.7732, 0.6807], ["O", 0.2109, 0.1931, 0.816], ["O", 0.6124, 0.0328, 0.8981], ["O", 0.9425, 0.6983, 0.8306]]}, "definitions": "The barrier for holes is the channel's valence edge less the insulator's, and that for electrons is the insulator's conduction edge less the channel's. By our own rule, the glass's valence edge passes over one filled level for every 20 anions, which in oxides usually puts it 0.2 to 0.7 eV under the highest, and with nitrogen can put it further. Its conduction edge passes over up to as many empty levels that are spread over fewer than ten atoms.", "run_times": ["r²SCAN and HSE06 on the channel's crystal in our DFT code (4 atoms): 11 s on 16 vCPUs (Intel Xeon).", "melt, quench and vibrations of the glass with PET-MAD, 6 runs (95 atoms): 1,414 to 2,015 s each on 4 vCPUs (AMD EPYC).", "r²SCAN relaxation of the glass in our DFT code, 6 runs (95 atoms): 332 to 1,106 s each on 16 vCPUs (Intel Xeon).", "levels of the glass in our DFT code, once with HSE06 and twice with dielectric-dependent PBE0, 6 runs (95 atoms): 405 to 576 s each on 16 vCPUs (Intel Xeon).", "melt and quench of the insulator on the channel with PET-MAD, 10 runs (272 atoms): 841 to 1,545 s each on 16 vCPUs (AMD EPYC, Intel Xeon).", "r²SCAN relaxation of the stack in our DFT code, 10 runs (362 atoms): 567 to 1,617 s each on 16 vCPUs (Intel Xeon)."]}